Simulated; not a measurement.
{"formula": "Bi6Cu3S10I", "space_group": "Pnma", "property": "relaxed structure and ground state", "method": {"name": "PBE", "program": "dft", "in_general": "The crystal is relaxed with density functional theory in a plane-wave PAW code, using PBE, a GGA functional, with spin. DFT starts from a learned potential's guess (PET-MAD or PET-OMat) where that lies near the starting structure, and from the starting structure too where the guess goes far. A few collinear magnetic orders are tried wherever a moment survives, and the relaxation keeps the starting symmetry unless such an order lowers it. All this is at 0 K, for perfectly ordered crystals, without zero-point energy, spin–orbit coupling, a Hubbard U or long-range dispersion forces.", "caveats": ["Spin–orbit coupling, which is left out, may narrow or close this gap. In our tests on 266 insulators with bismuth, pooled over methods from PBE and r²SCAN to hybrids and G₀W₀, it took 0.45 eV off the gap in the median, and up to 1.7."]}, "values": {"volume_Å3_per_atom": 24.68, "density_g_per_cm3": 6.37, "formation_energy_eV_per_atom": -0.321, "band_gap_eV": 0.54, "least_direct_gap_eV": 0.54, "magnetic_order": "none"}, "structure": {"cell": {"a": 17.718, "b": 4.032, "c": 27.633}, "sites": [["Bi", "4c", 0.012, 0.25, 0.1482], ["Bi", "4c", 0.1368, 0.25, 0.742], ["Bi", "4c", 0.2423, 0.25, 0.3453], ["Bi", "4c", 0.3406, 0.25, 0.0745], ["Bi", "4c", 0.4016, 0.25, 0.5076], ["Bi", "4c", 0.4539, 0.25, 0.9378], ["Cu", "4c", 0.0527, 0.25, 0.3117], ["Cu", "4c", 0.3169, 0.25, 0.6146], ["Cu", "4c", 0.3425, 0.25, 0.7513], ["S", "4c", 0.032, 0.25, 0.9471], ["S", "4c", 0.0821, 0.25, 0.5123], ["S", "4c", 0.1336, 0.25, 0.0789], ["S", "4c", 0.1476, 0.25, 0.8376], ["S", "4c", 0.1946, 0.25, 0.6346], ["S", "4c", 0.2384, 0.25, 0.25], ["S", "4c", 0.3793, 0.25, 0.8311], ["S", "4c", 0.4, 0.25, 0.6788], ["S", "4c", 0.4698, 0.25, 0.2515], ["S", "4c", 0.4793, 0.25, 0.1153], ["I", "4c", 0.2518, 0.25, 0.9551]], "relaxed_in": "PBE", "starting_structure": "a measured one from the Crystallography Open Database", "before_relaxation": {"space_group": "Pnma", "cell": {"a": 17.476, "b": 4.008, "c": 27.391}, "sites": [["Bi", "4c", 0.0088, 0.25, 0.1457], ["Bi", "4c", 0.136, 0.25, 0.7421], ["Bi", "4c", 0.2433, 0.25, 0.345], ["Bi", "4c", 0.336, 0.25, 0.0738], ["Bi", "4c", 0.3998, 0.25, 0.5067], ["Bi", "4c", 0.4566, 0.25, 0.9375], ["Cu", "4c", 0.0509, 0.25, 0.3115], ["Cu", "4c", 0.3174, 0.25, 0.6191], ["Cu", "4c", 0.3503, 0.25, 0.7523], ["S", "4c", 0.0297, 0.25, 0.9464], ["S", "4c", 0.0836, 0.25, 0.5116], ["S", "4c", 0.1372, 0.25, 0.0764], ["S", "4c", 0.1425, 0.25, 0.8371], ["S", "4c", 0.1929, 0.25, 0.635], ["S", "4c", 0.24, 0.25, 0.2498], ["S", "4c", 0.3757, 0.25, 0.834], ["S", "4c", 0.4068, 0.25, 0.679], ["S", "4c", 0.4705, 0.25, 0.2522], ["S", "4c", 0.4746, 0.25, 0.1147], ["I", "4c", 0.2506, 0.25, 0.9546]]}}, "measured": ["Measured at an unlisted temperature: a = 17.476 Å, b = 4.008 Å and c = 27.391 Å (Liang et al., Journal of Solid State Chemistry, 2015; COD 1561613). The relaxed volume is 2.9% larger. In the measured cell, the relaxed fractional coordinates put every atom within 0.14 Å of its measured place."], "notes_on_the_results": {"notes": ["Relaxed Bi₆Cu₃S₁₀I: space group Pnma, 80 atoms in the primitive cell, 24.68 Å³ per atom, 6.37 g/cm³", "Neighbours: Bi1 has 8 S (4 at 2.68 to 2.88 and 4 at 3.41 to 3.50 Å). Bi2 has 6 S at 2.65 to 3.14 Å [BiS₆ octahedron, uneven bonds, angles 80 to 108°]. Bi3 has 5 S (1 at 2.64, 2 at 2.81 and 2 at 2.98 Å), 3 Cu (1 at 3.49 and 2 at 3.62 Å) and 2 I at 3.64 Å. Bi4 has 5 S (2 at 2.69, 1 at 2.70 and 2 at 2.98 Å), 2 Cu at 3.62 Å and 1 I at 3.65 Å [1 more S at 3.67 Å]. Bi5 has 5 S (1 at 2.63, 2 at 2.87 and 2 at 2.89 Å), 1 Cu at 3.31 Å and 2 I at 3.68 Å. Bi6 has 6 S at 2.66 to 3.23 Å and 1 I at 3.61 Å. Cu1 and Cu3 have 4 S at 2.25 to 2.47 Å [CuS₄, with angles of 95 to 137°]. Cu2 has 4 S (1 at 2.24, 1 at 2.31 and 2 at 2.41 Å) and 1 Bi at 3.31 Å [CuS₄, with angles of 95, 114, 115 and 117°]. S1 has 5 Bi (1 at 2.63, 2 at 2.87 and 2 at 3.41 Å). S2 has 5 Bi (1 at 2.66, 2 at 2.95 and 2 at 2.98 Å). S3 has 2 Cu at 2.41 Å (114° apart) and 3 Bi (1 at 2.88 and 2 at 2.89 Å). S4 has 3 Bi (1 at 2.65 and 2 at 2.81 Å). S5 has 1 Cu at 2.24 Å and 3 Bi (2 at 2.69 and 1 at 3.14 Å). S6 has 2 Cu at 2.47 Å and 3 Bi (1 at 2.64 and 2 at 3.00 Å). S7 has 3 Cu (1 at 2.30 and 2 at 2.41 Å) and 3 Bi (2 at 2.98 and 1 at 3.23 Å). S8 has 2 Cu at 2.25 and 2.31 Å (113° apart) and 2 Bi at 2.68 Å. S9 and S10 have 1 Cu at 2.28 to 2.40 Å and 3 Bi at 2.70 to 2.87 Å. I has 6 Bi at 3.61 to 3.68 Å. The shortest Cu–Cu distance is 3.21 Å.", "Formation energy: −0.321 eV per atom, from rhombohedral Bi (space group R-3m), fcc Cu (space group Fm-3m), orthorhombic S₈ (space group Fddd) and solid I₂ (space group Cmce).", "Magnetism: no moments survive from a start with parallel spins.", "Band gap (PBE): 0.54 eV, direct, at Γ. Spin–orbit coupling, which is left out, may narrow or close this gap. In our tests on 266 insulators with bismuth, pooled over methods from PBE and r²SCAN to hybrids and G₀W₀, it took 0.45 eV off the gap in the median, and up to 1.7."]}, "run_times": {"this_calculation": ["The learned potential PET-MAD, first guess at the structure, which DFT may not use (80 atoms): 14 s on 4 vCPUs (AMD EPYC).", "PBE single point, 2 runs (80 atoms): 41 s (8 k-points, spin-polarised) and 77 s (48 k-points) on 16 vCPUs (AMD EPYC).", "PBE relaxation, 2 runs (80 atoms): 55 s (24 k-points, 2 steps) and 2.7 min (12 k-points, 10 steps) on 16 vCPUs.", "PBE single point with band energies, 2 runs (80 atoms, 14 k-points): 46 s (bands at 4 k-points) and 99 s (bands at 36 k-points) on 16 vCPUs (AMD EPYC).", "Together these used 2.1 vCPU-hours."]}}